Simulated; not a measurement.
{"material": "amorphous La₂Hf₂O₇", "defect": "Ru in place of Hf", "method": "These results are calculated by density functional theory, in the hybrid HSE06 unless a key names another functional. The film is modelled by 6 periodic cells, with no surface, which were chosen from 8 for a low energy and a wide gap. First the learned potential PET-MAD-S 1.6 quenched them from the melt at about 80 K/ps, with springs to keep hot anions from pairing. r²SCAN then aged each by keeping whichever of over 100 local disturbances lowered it, and r²SCAN+rVV10 relaxed it to zero stress. Plain r²SCAN then relaxed its atoms once more. Each site is a random Hf atom of a cell. The film only relaxes about the defect, and isn't melted or annealed with it, so an impurity that was there during growth may be bonded otherwise. Our plane-wave PAW DFT code relaxed each charge at fixed volume and spin, first in r²SCAN (500 eV) from distorted starts and from the neighbouring charges' structures, and then in HSE06 (450 eV) from the best of those, at Γ. Spin–orbit coupling and zero-point motion are left out. Charged cells have Kumagai and Oba's correction, and vertical levels that of Gake et al., both in our own code, with the film's dielectric constants from perturbation theory in r²SCAN, at Γ in one to three of its cells.", "known_error": "In our tests, mostly on vacancies, H and main-group guests in oxides and nitrides, a site's thermodynamic level in HSE06 moved by 0.05 eV in VASP at the same structures (root mean square), by 0.2 in a cell four times as large, and by 0.2 with 60% more starts, which moved a mean of six sites by 0.1. Most hardly moved, and a few by 1 eV or more. Those starts moved HSE06's vertical levels by 0.4 eV, and formation energies in both HSE06 and r²SCAN by 0.2, apart from two sites in Si₃N₄. Where we compared them, HSE06's gaps of such cells lay from about 1.5 eV under measured ones (SiO₂ and AlN) to about 1 over (Nb₂O₅), so whether a level near an edge is in a real film's gap isn't settled.", "check_against_measurements": "In HSE06, eleven vertical levels in amorphous oxides were 0.9 eV from measured absorption, photoemission and detrapping energies (root mean square), which misses our bar of 0.6, though an absorption also has the attraction that these leave out. The error in a change was 1.2 eV, against 2.1 for predicting none. HSE06's thermodynamic levels in two silicate glasses failed against redox potentials in melts: under 80% of pairs were in order, and changes were worse than predicting none. A melt compensates each charge and these cells don't, and the errors follow the defect's charge, by about 1 eV for each unit.", "definitions": "A level is the Fermi level at which two relaxed charges are equal in energy, whatever barrier lies between them. A vertical level keeps the atoms of its first charge, and has no attraction between electron and hole. Each method's edges are its own highest filled and lowest empty levels of the same cell with nothing added. They can be tail states, and they and the film's own traps can lie on the miscoordinated atoms that a fast quench leaves. U is the level at which a charge gains an electron less that at which it loses one. It is given only at sites where every carrier is on or beside the defect, and the spin on the Ru changes in both steps with no bond between anions made or broken, so its mean needn't be the difference of the mean levels. A carrier counts as spread if under about half of it lies in a sphere of 15 atoms' volume. So small a cell can't hold a shallow, hydrogen-like state. A state with no unpaired electron is spin-restricted. Each method has its own state of each charge, which is the lowest that it found, except that one with a spread carrier has to be 0.7 eV lower to count, and one with a carrier trapped elsewhere 0.5 eV. Charges that weren't tried can be lower, as the film itself can trap further carriers. A bond is any contact within 0.45 Å of the covalent radii's sum that no third atom bridges at over 80°. Formation energies have the Fermi level at the method's own valence edge, and exchange atoms with hcp Ru and hcp Hf. They leave out what the glass itself gained, where undoing the defect shows a gain. If the Ru held all the change, its formal valence would be the charge plus 4. An atom's spin or share is that in its Voronoi cell.", "charges_tried": ["+2", "+1", "0", "−1", "−2"], "site": "1 of 6", "place_angstrom": [12.0, 3.34, 2.04], "bonds_of_the_Hf_that_was_there_in_r2scan": "O at 1.97, O at 2.09, O at 2.10, O at 2.12, O at 2.16, O at 2.20 Å", "the_host_cells_atoms_by_number_of_bonds_in_r2scan": {"Hf": {"6": 19, "7": 1}, "La": {"5": 1, "6": 3, "7": 10, "8": 6}, "O": {"3": 19, "4": 50, "5": 1}}, "structure_before_relaxing_made_from_the_r2scan_host": {"lattice_angstrom": [[11.608, 0.095, 0.041], [0.098, 11.899, -0.053], [0.039, -0.054, 11.783]], "positions_angstrom": {"Hf1": [2.3, 10.76, 7.06], "Hf2": [0.79, 4.84, 4.9], "Hf3": [5.36, 8.16, 6.42], "Hf4": [9.33, 5.96, 0.59], "Hf5": [7.18, 4.64, 6.72], "Hf6": [10.53, 9.94, 8.45], "Hf7": [11.01, 7.3, 10.28], "Hf8": [6.46, 11.43, 2.83], "Hf9": [2.31, 1.45, 9.1], "Hf10": [8.48, 4.21, 9.74], "Hf11": [7.86, 10.2, 6.38], "Hf12": [11.11, 9.93, 4.59], "Hf13": [5.86, 2.86, 3.51], "Hf14": [9.37, 4.67, 3.54], "Hf15": [5.29, 5.91, 8.94], "Hf16": [5.64, 5.4, 0.43], "Hf17": [10.75, 1.04, 11.01], "Hf18": [11.95, 11.83, 1.99], "Hf19": [5.27, 2.53, 9.49], "La20": [11.95, 7.47, 2.62], "La21": [5.07, 8.8, 0.74], "La22": [3.11, 9.66, 3.96], "La23": [3.27, 1.43, 1.13], "La24": [8.85, 1.22, 4.67], "La25": [11.21, 3.37, 7.79], "La26": [3.75, 5.93, 3.11], "La27": [5.24, 10.35, 9.31], "La28": [2.32, 4.95, -1.04], "La29": [9.91, 7.21, 6.02], "La30": [0.83, 1.23, 5.16], "La31": [8.38, 0.95, 8.76], "La32": [7.75, 7.97, 9.56], "La33": [5.32, 0.71, 6.45], "La34": [3.8, 4.11, 6.44], "La35": [8.78, 10.27, 12.15], "La36": [7.78, 2.22, 0.89], "La37": [1.71, 7.23, 7.32], "La38": [1.63, 10.26, 10.71], "La39": [7.38, 8.02, 3.5], "O40": [5.92, 3.92, 1.78], "O41": [-0.69, 1.63, 12.9], "O42": [8.58, 3.53, 7.79], "O43": [11.54, 5.56, 6.75], "O44": [3.67, 5.67, 0.75], "O45": [4.19, 15.46, 3.96], "O46": [1.38, 4.94, 2.91], "O47": [5.87, 10.18, 6.88], "O48": [4.84, 4.4, 10.46], "O49": [3.82, 1.71, 10.62], "O50": [5.62, 1.35, 1.9], "O51": [7.48, 5.73, 8.66], "O52": [8.1, 0.23, 2.09], "O53": [2.48, 5.85, 5.37], "O54": [5.7, 3.97, 8.1], "O55": [7.17, 2.68, 10.26], "O56": [1.06, -1.17, 5.42], "O57": [7.46, 10.51, 4.42], "O58": [8.72, 0.52, 11.18], "O59": [1.48, 3.27, 9.17], "O60": [9.97, 2.69, 9.98], "O61": [3.13, 11.29, 8.85], "O62": [11.04, 11.21, 0.35], "O63": [1.2, 12.61, 10.5], "O64": [1.77, 3.29, 0.6], "O65": [10.79, 6.0, 4.16], "O66": [0.92, 9.56, 8.04], "O67": [3.4, 5.74, 8.36], "O68": [8.04, 3.09, 3.33], "O69": [9.97, 9.96, 6.36], "O70": [3.36, 8.91, 6.64], "O71": [5.82, 6.83, 1.88], "O72": [8.41, 5.35, 5.27], "O73": [10.23, 4.37, 1.59], "O74": [0.47, -2.08, 2.81], "O75": [10.11, 7.82, 8.42], "O76": [3.9, 2.15, 7.91], "O77": [10.5, -0.09, 9.21], "O78": [8.98, 7.74, 11.55], "O79": [10.99, 9.3, 10.36], "O80": [1.21, 6.81, 9.69], "O81": [12.95, 1.63, 2.8], "O82": [5.53, 7.96, 8.49], "O83": [10.8, 11.91, 3.81], "O84": [3.54, 11.6, 5.65], "O85": [11.29, 6.77, 0.47], "O86": [1.33, 0.75, 7.48], "O87": [7.07, 9.62, 1.88], "O88": [7.77, 0.34, 6.58], "O89": [7.76, 4.86, -0.12], "O90": [0.42, 8.12, 5.25], "O91": [6.01, 0.71, 8.83], "O92": [3.73, 9.47, 10.88], "O93": [9.95, 5.5, 10.23], "O94": [1.49, 3.3, 5.99], "O95": [6.71, 9.75, -0.85], "O96": [11.01, 3.4, 4.01], "O97": [6.22, 1.01, 4.32], "O98": [8.61, 6.21, 2.43], "O99": [5.6, 6.07, 6.63], "O100": [8.39, 10.16, 8.48], "O101": [2.1, 11.41, 1.05], "O102": [6.24, 3.32, 5.58], "O103": [7.49, 8.18, 6.09], "O104": [-1.85, 8.52, 3.77], "O105": [2.62, 7.84, 2.62], "O106": [5.87, 6.81, 10.77], "O107": [10.42, 1.79, 6.3], "O108": [4.63, 10.61, 2.49], "O109": [5.01, 8.07, 4.44], "Ru110": [12.0, 3.34, 2.04]}}, "gap_in_hse06_ev": 5.25, "gap_in_r2scan_ev": 4.15, "levels": [{"charges": "+2/+1", "above_valence_edge_in_hse06_ev": 0.52, "below_conduction_edge_in_hse06_ev": 4.73, "above_valence_edge_in_r2scan_ev": 0.14}, {"charges": "+1/0", "above_valence_edge_in_hse06_ev": 2.0, "below_conduction_edge_in_hse06_ev": 3.24, "above_valence_edge_in_r2scan_ev": 1.56}, {"charges": "0/−1", "above_valence_edge_in_hse06_ev": 3.06, "below_conduction_edge_in_hse06_ev": 2.19, "above_valence_edge_in_r2scan_ev": 2.48}, {"charges": "−1/−2", "above_valence_edge_in_hse06_ev": 3.48, "below_conduction_edge_in_hse06_ev": 1.77, "above_valence_edge_in_r2scan_ev": 2.67}], "vertical_levels": [{"from_charge": "+2", "to_charge": "+1", "above_valence_edge_in_hse06_ev": 1.58, "below_conduction_edge_in_hse06_ev": 3.66}, {"from_charge": "+1", "to_charge": "+2", "above_valence_edge_in_hse06_ev": -0.34, "below_conduction_edge_in_hse06_ev": 5.58, "notes_on_hse06": ["Here it lies within the valence band."]}, {"from_charge": "+1", "to_charge": "0", "above_valence_edge_in_hse06_ev": 2.99, "below_conduction_edge_in_hse06_ev": 2.25}, {"from_charge": "0", "to_charge": "+1", "above_valence_edge_in_hse06_ev": 1.04, "below_conduction_edge_in_hse06_ev": 4.2}, {"from_charge": "0", "to_charge": "−1", "above_valence_edge_in_hse06_ev": 4.15, "below_conduction_edge_in_hse06_ev": 1.1}, {"from_charge": "−1", "to_charge": "0", "above_valence_edge_in_hse06_ev": 1.98, "below_conduction_edge_in_hse06_ev": 3.27}, {"from_charge": "−1", "to_charge": "−2", "above_valence_edge_in_hse06_ev": 4.8, "below_conduction_edge_in_hse06_ev": 0.44}, {"from_charge": "−2", "to_charge": "−1", "above_valence_edge_in_hse06_ev": 2.31, "below_conduction_edge_in_hse06_ev": 2.93}], "u_by_charge_in_hse06_ev": {"+1": 1.49, "0": 1.05, "−1": 0.42}, "states_in_hse06": [{"charge": "+2", "unpaired_electrons": 2, "carriers": "on or beside the defect", "lowest_of_the_charges_tried_at_fermi_levels": "below 0.52 eV", "formation_energy_in_r2scan_ev": 6.84, "correction_included_in_hse06_ev": 0.11, "bonds_of_the_added_Ru": "O at 1.75, O at 1.91, O at 1.93, O at 1.95, O at 2.01, O at 2.01 Å", "atoms_with_most_spin": [{"atom": "Ru110", "spin": 1.38}, {"atom": "O46", "spin": 0.18, "from_the_added_atom_angstrom": 2.0, "bonds": "Ru at 2.01, Hf at 2.11, La at 2.74, La at 2.91 Å"}, {"atom": "O73", "spin": 0.12, "from_the_added_atom_angstrom": 1.9, "bonds": "Ru at 1.93, Hf at 2.17, Hf at 2.21 Å"}], "other_minima": [{"uncorrected_energy_over_this_in_hse06_ev": 0.18, "unpaired_electrons": 0}, {"uncorrected_energy_over_this_in_hse06_ev": 0.24, "unpaired_electrons": 4}], "unpaired_electrons_tried_in_either_method": [0, 2, 4], "starts": {"HSE06": 3, "r²SCAN": 16}, "largest_force_ev_per_angstrom": 0.016, "relaxed_positions_of_atoms_that_moved_over_0.15_angstrom": {"La28": [2.35, 5.01, -1.18], "O44": [3.63, 5.5, 0.74], "O46": [1.31, 4.67, 2.85], "O64": [1.44, 3.36, 0.71], "O96": [11.06, 3.31, 3.82], "O107": [10.45, 1.91, 6.15]}}, {"charge": "+1", "unpaired_electrons": 3, "carriers": "on or beside the defect", "lowest_of_the_charges_tried_at_fermi_levels": "above 0.52 eV and below 2.00 eV", "formation_energy_in_r2scan_ev": 6.98, "correction_included_in_hse06_ev": -0.01, "bonds_of_the_added_Ru": "O at 1.82, O at 1.96, O at 1.97, O at 1.99, O at 2.01, O at 2.07 Å", "atoms_with_most_spin": [{"atom": "Ru110", "spin": 2.05}, {"atom": "O64", "spin": 0.39, "from_the_added_atom_angstrom": 1.8, "bonds": "Ru at 1.82, La at 2.53, La at 2.61 Å"}, {"atom": "O46", "spin": 0.15, "from_the_added_atom_angstrom": 2.0, "bonds": "Ru at 1.96, Hf at 2.10, La at 2.71, La at 2.93 Å"}, {"atom": "O73", "spin": 0.11, "from_the_added_atom_angstrom": 2.0, "bonds": "Ru at 1.97, Hf at 2.12, Hf at 2.18 Å"}], "unpaired_electrons_tried_in_either_method": [1, 3], "starts": {"HSE06": 1, "r²SCAN": 9}, "largest_force_ev_per_angstrom": 0.036, "relaxed_positions_of_atoms_that_moved_over_0.15_angstrom": {"O44": [3.63, 5.49, 0.76], "O46": [1.34, 4.68, 2.88], "O64": [1.41, 3.31, 0.59], "O73": [10.38, 4.45, 1.61]}}, {"charge": "0", "unpaired_electrons": 2, "carriers": "on or beside the defect", "lowest_of_the_charges_tried_at_fermi_levels": "above 2.00 eV and below 3.06 eV", "formation_energy_in_r2scan_ev": 8.54, "bonds_of_the_added_Ru": "O at 1.84, O at 2.01, O at 2.03, O at 2.08, O at 2.09, O at 2.17 Å", "atoms_with_most_spin": [{"atom": "Ru110", "spin": 1.47}, {"atom": "O64", "spin": 0.32, "from_the_added_atom_angstrom": 1.8, "bonds": "Ru at 1.84, La at 2.47, La at 2.53 Å"}], "other_minima": [{"uncorrected_energy_over_this_in_hse06_ev": 0.67, "unpaired_electrons": 4}], "unpaired_electrons_tried_in_either_method": [0, 2, 4], "starts": {"HSE06": 2, "r²SCAN": 14}, "largest_force_ev_per_angstrom": 0.039, "relaxed_positions_of_atoms_that_moved_over_0.15_angstrom": {"O64": [1.49, 3.31, 0.61], "O73": [10.33, 4.48, 1.61]}}, {"charge": "−1", "unpaired_electrons": 1, "carriers": "on or beside the defect", "lowest_of_the_charges_tried_at_fermi_levels": "above 3.06 eV and below 3.48 eV", "formation_energy_in_r2scan_ev": 11.02, "correction_included_in_hse06_ev": 0.17, "bonds_of_the_added_Ru": "O at 1.99, O at 2.06, O at 2.08, O at 2.12, O at 2.19, O at 2.21 Å", "atoms_with_most_spin": [{"atom": "Ru110", "spin": 0.82}], "other_minima": [{"uncorrected_energy_over_this_in_hse06_ev": 0.14, "unpaired_electrons": 3}, {"uncorrected_energy_over_this_in_hse06_ev": 1.07, "unpaired_electrons": 5}], "unpaired_electrons_tried_in_either_method": [1, 3, 5], "starts": {"HSE06": 4, "r²SCAN": 20}, "largest_force_ev_per_angstrom": 0.03, "relaxed_positions_of_atoms_that_moved_over_0.15_angstrom": {"La23": [3.14, 1.55, 1.16]}}, {"charge": "−2", "unpaired_electrons": 2, "carriers": "on or beside the defect", "lowest_of_the_charges_tried_at_fermi_levels": "above 3.48 eV", "formation_energy_in_r2scan_ev": 13.69, "correction_included_in_hse06_ev": 0.47, "bonds_of_the_added_Ru": "O at 1.92, O at 2.11, O at 2.12, O at 2.13 Å", "atoms_with_most_spin": [{"atom": "Ru110", "spin": 1.71}, {"atom": "O64", "spin": 0.14, "from_the_added_atom_angstrom": 1.9, "bonds": "Ru at 1.92, La at 2.34, La at 2.35 Å"}], "other_minima": [{"uncorrected_energy_over_this_in_hse06_ev": 0.24, "unpaired_electrons": 0}, {"uncorrected_energy_over_this_in_hse06_ev": 0.6, "unpaired_electrons": 4}, {"uncorrected_energy_over_this_in_hse06_ev": 1.42, "unpaired_electrons": 2, "carriers": "some trapped elsewhere in the film"}], "unpaired_electrons_tried_in_either_method": [0, 2, 4], "starts": {"HSE06": 5, "r²SCAN": 17}, "largest_force_ev_per_angstrom": 0.039, "relaxed_positions_of_atoms_that_moved_over_0.15_angstrom": {"La22": [2.94, 10.05, 3.65], "La23": [3.2, 1.29, 1.19], "La26": [3.76, 6.11, 3.16], "La36": [7.78, 2.42, 0.94], "O40": [6.02, 4.03, 1.82], "O41": [-0.17, 1.6, 12.97], "O45": [4.25, 15.69, 3.99], "O46": [1.47, 5.13, 2.91], "O58": [8.77, 0.65, 11.27], "O64": [2.04, 3.28, 0.74], "O68": [7.97, 3.06, 3.49], "O70": [3.37, 8.84, 6.78], "O73": [9.53, 4.08, 1.46], "O81": [13.49, 0.6, 3.17], "O89": [7.63, 5.01, -0.28], "O96": [11.03, 3.41, 3.85], "O98": [8.74, 6.33, 2.45], "O101": [2.05, 11.2, 0.87], "O108": [4.65, 10.75, 2.28], "Ru110": [12.26, 3.48, 2.11]}}]}